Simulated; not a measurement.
{"formula": "BiF5", "space_group": "I4/m", "property": "point defect", "of": {"defect": "F vacancy", "site": ["F", "8h", 0.1019, 0.2955, 0]}, "method": {"name": "HSE06 supercell at one k-point, with the atoms held where r²SCAN+rVV10 left them after a search in PBEsol, and corrected for its size", "program": "VASP 6.6.1, with our DFT code for the band gap and the permittivities, and pydefect 0.10.1 for the correction", "known_error": "Seven anion vacancies' levels were 0.5 eV from measured ones on average."}, "notes": ["Only the nearest neighbours are listed, so longer bonds may be left out.", "In such a compound of Bi, HSE06's gap may be too wide as well as too narrow, and the levels' depths err with it.", "The remaining notes are on the crystal's structure and ground state.", "The gap of a halide in r²SCAN+rVV10 is typically 25 to 35% too narrow, by our tests."], "caution": "Some of these results are doubtful; see the notes after them.", "values": {"host_band_gap_eV": 4.11, "stable_charges": null, "transition_levels": [{"charges": "+1/-1", "above_valence_band_eV": null, "below_conduction_band_eV": null}]}, "structure": {"cell": {"a": 6.29, "c": 4.26}, "sites": [["Bi", "2a", 0, 0, 0], ["F", "2b", 0, 0, 0.5], ["F", "8h", 0.1019, 0.2955, 0]], "relaxed_in": "r²SCAN+rVV10", "starting_structure": "a measured one from the Crystallography Open Database"}, "ground_state": {"method": "r²SCAN+rVV10", "program": "our DFT code", "energy_above_hull_meV_per_atom": 0, "magnetic_order": "none"}, "notes_on_the_results": {"notes": ["Charges from +1 to −1 were calculated, in a supercell of 60 atoms whose images lie 9.9 Å apart. There, at one mean-value k-point, away from Γ, VASP relaxed six defect structures with PBEsol, and then, with r²SCAN+rVV10, the best at each charge that the defect held. A relaxation stops, often at its first step in the second functional, once it is predicted to gain under 4 meV more in the first or 8 meV in the second, and that gain is counted. One that runs out of steps may have up to 50 meV left. The size correction (after Kumagai and Oba) uses a static permittivity of 4.3 to 12.9 by axis. Of two sites it is on the one that is lowest at a charge of +1, by 1.33 eV in PBEsol. Its other charges were started only there, and on another site its levels may differ.", "VASP then ran HSE06 on two of the defect's structures and on the perfect cell, with the atoms held. Those are the states that were stable in r²SCAN or might become so, and the hybrid hasn't tested any other charge. The valence-band top is the perfect cell's highest level, moved by r²SCAN's step from its k-point to the true top, and the gap of 4.1 eV is HSE06's by our DFT code. These values leave out spin–orbit coupling, which widens the ground state's gap by 0.04 eV.", "As the Fermi level rises through the gap, the defect's charge seems to go from +1 to −1. (+1/−1) isn't settled: at a charge of 0, the search for a trapped electron found only one that has at most a quarter of its orbital on any one atom, and whose depth this method can't give. Such a carrier can still be a small polaron that one atom shares with its neighbours. By r²SCAN or r²SCAN+rVV10, with the self-interaction taken out, most that we examined had over two thirds of their orbital on seven atoms. Whatever that state's energy, the charges +1 and −1 cross 2.57 eV above the valence-band top and 1.55 eV below the conduction-band bottom, so the donor level is at least that deep. The charge of −1 may not be stable at all, since the state at a charge of 0 may lie lower.", "Counting from the valence-band top, the study from r²SCAN+rVV10's energies, in the same gap, has (+1/−1) unsettled at 2.67 eV. Not all of that study's levels are settled.", "At a charge of +1, its nearest Bi (at first 1.97 Å away) moves about 0.9 Å outwards. At a charge of −1, one F atom nearby moves 1.1 Å away from the site, and then has 2 Bi at 2.11 to 2.45 Å and 2 F at 2.43 to 2.55 Å, while 2 other F atoms move 0.6 Å.", "At a charge of −1, HSE06 leaves a force of 0.8 eV/Å, net of any in the perfect cell, on an atom, so that state might gain up to some tenths of an eV by relaxing.", "The remaining notes are on the crystal's structure and ground state.", "Its volume ends 8% smaller than in the measured structure from which it began. The calculation leaves out thermal and zero-point expansion.", "Learned potentials relaxed some other structures of this formula and put them higher, and DFT didn't calculate them, so one may still be lower."]}, "run_times": {"this_property": ["Our DFT code, r²SCAN single point, 2 runs (6 atoms): 6 s (108 k-points) and 7 s (500 k-points) on 4 vCPUs (AMD EPYC).", "Our DFT code, r²SCAN single point with band energies, 3 runs (6 atoms): from 6 s (108 k-points, bands at 16 k-points) to 7 s (7×7×7 k-mesh, bands at 4 k-points) on 4 vCPUs (AMD EPYC), summing to 20 s.", "Our DFT code, HSE06 single point with band energies (6 atoms, 6×6×6 k-mesh, bands at 1 k-point): 26 s on 16 vCPUs (AMD EPYC).", "Our DFT code, r²SCAN DFPT Γ-point phonons, permittivity and Born charges with their ground state (6 atoms, 108 k-points, further k-points of its own for the field's response): 26 s on 4 vCPUs (AMD EPYC).", "pydefect, finite-size charge corrections, 11 runs: 2 to 4 s each on 4 vCPUs, summing to 34 s.", "Its runs, timed or not, include those on the perfect crystal, and the semilocal search for the defect's structures."]}}